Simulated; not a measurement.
{"fragment": "Ti(HN(CH3)2)Cp(NH)", "formula": "TiC7H13N2", "abbreviations": {"Cp": "cyclopentadienyl, C5H5"}, "face": "TiN(100)", "about": "Part of a network of reactions for the thermal atomic layer deposition of TiN on itself. The slab was cut from the crystal at rev-vdW-DF2's lattice (a = 4.230 Å), and is 6.4 Å thick, with its lowest 50% of atoms held and N and Ti outermost. In rev-vdW-DF2 it had the lowest surface energy of 6 endings with the film's own formula, of 6 low-index faces that aren't polar, each in its smallest cell. In rev-vdW-DF2's tests of this slab with Cl, CO and an adatom, a finer k-mesh than the energies' moved an energy of adsorption by up to 0.03 eV (1.4%), a wider cell (where the site was the same) by 0.010 eV (0.5%), and more held layers by 0.12 eV (6.2%), where the percentages are of those energies' mean size. Its low work function can bring the program's warning of density in the vacuum, but 7.5 Å more vacuum moved the energies of NH₃, NH₂ and Br by under 0.001 eV (0.1% of their binding). Vibrations are taken on a rigid slab, so by the reduced mass the stretch of a bond to one of its N, other than H's, can be a quarter or more too low.", "method": "Plane-wave PAW DFT. rev-vdW-DF2 made the structures and vibrations, from starts that learned potentials proposed, and r²SCAN+rVV10, optB88-vdW and RPBE are single points on those structures. optB88-vdW is close kin to rev-vdW-DF2, so their agreement shows little, and RPBE has no dispersion, so it binds large fragments too weakly. A star marks what is adsorbed. Each fragment is alone in its cell on a clean face, where a film that grows is crowded and rough. Energies are electronic, with no zero-point energy unless they say so. The slab is Ti60N60, with its lowest 60 atoms held, in a cell of 1.34 nm² by 25 Å, with a dipole correction. Its k-mesh is 2×2 shifted for structures and 2×2 shifted for energies, which are extrapolated from a Gaussian smearing of 0.2 eV. Each energy had a search for lower electronic states. rev-vdW-DF2's also tested for a magnet, and the other methods have spin only where it found one. Free molecules and solids were relaxed in rev-vdW-DF2 too, in cells and meshes of their own, and each method has one cutoff for them and the slab. Atoms count as bonded within 1.22 times the sum of their covalent radii plus 0.1 Å, and hollows of different stacking aren't told apart. Wavenumbers are with the slab held still, so by the reduced mass the stretch of a bond to one of its atoms is too low, by up to about half where that atom is much the lighter.", "search": "The learned potential PET-MAD relaxed 112 starts, which were made by docking it at random sites. It then tried 96 changes to the lowest. Another learned potential relaxed 144 more starts. DFT relaxed 3 of the proposed structures.", "known_errors": ["Against 9 binding energies of H, O and small molecules on Ru, Rh and Ir, derived from measurements, the mean absolute error was 0.33 eV (29% of the mean size) in rev-vdW-DF2, 0.49 (43%) in r²SCAN+rVV10, 0.33 (29%) in optB88-vdW and 0.29 (25%) in RPBE. In rev-vdW-DF2, all of them were too strong. RPBE's error is mostly that of NH₃ and two alkanes, which it binds too weakly or not at all. In rev-vdW-DF2, 7 differences between them of over 0.2 eV (0.61 on average) were 25% off, and 100% had the right sign. So rev-vdW-DF2 missed our pass mark (0.2 eV and 25%, with differences under 50% off and 85% right in sign). Trends between faces are barely tested. No measured case had a halogen, a precursor or a large ligand, or was on Mo or a compound.", "In all 26 whole reactions that were checked against tabulated enthalpies (of metal halides, carbonyls and RuO₄), all four methods put the way from the gaseous precursor to the film too far uphill, by a mean 1.6 to 1.9 eV a molecule (47% to 57% of the mean size). Their spread doesn't show this error, and how it's shared among the steps is unknown.", "A random 75 early fragments were searched again, about three times as hard and from another seed. In rev-vdW-DF2 that found a state over 0.1 eV lower (3% of a mean formation energy) in 6 of them, by at most 0.8 eV. The larger ones among them had had about 50 to 65 starts on PET-MAD, where later ones have 112."], "first_starts_that_became_something_else_on_PET-MAD": {"TiCp(NH)* + HN(CH3)2*": 3, "TiH(cyclo[CCHCHCHCH])(HN(CH3)2)(NH)*": 2, "Ti(cyclo[CHCHCHCHCHNH])(HN(CH3)2)*": 1}, "formation_energy_eV": {"reaction": "Ti(solid) + 7 CH4(g) + 2 NH3(g) → Ti(HN(CH3)2)Cp(NH)* + 10.5 H2(g)", "rev-vdW-DF2": 4.56, "r²SCAN+rVV10": 5.19, "optB88-vdW": 4.21, "RPBE": 7.7, "range": "3.49 eV, 64% of their mean size (0.98 eV without RPBE)", "signs": "agree"}, "in_rev-vdW-DF2": {"bonded": "Ti to 1 N and 4 Ti; N to 1 Ti", "bonds_to_the_slab_Å": {"Ti1–N(s)": [2.05], "Ti1–Ti(s)": [2.84, 3.04, 3.22, 3.29], "N22–Ti(s)": [2.04]}, "own_bonds_Å": {"Ti1–N6": 2.36, "C2–N6": 1.48, "N6–C8": 1.49, "Ti1–C12": 2.42, "Ti1–C14": 2.45, "C12–C14": 1.42, "Ti1–C16": 2.42, "C14–C16": 1.41, "Ti1–C18": 2.36, "C16–C18": 1.43, "Ti1–C20": 2.37, "C12–C20": 1.42, "C18–C20": 1.42, "Ti1–N22": 1.84}, "bader_charge_e": 0.09, "bader_charges_e": {"Ti1": 1.65, "C2": 0.29, "N6": -1.03, "C8": 0.29, "C12": -0.14, "C14": -0.14, "C16": -0.17, "C18": -0.22, "C20": -0.11, "N22": -1.26}, "work_function_eV": {"clean": 3.18, "with_it": 2.65}, "d_band_centre_of_the_bonded_atoms_when_clean_eV": 0.79, "largest_move_of_a_slab_atom_Å": 0.21, "wavenumbers_cm-1": "41 66 68 75 90 112 122 164 180 202 221 241 253 279 300 315 336 364 419 439 524 598 599 641 696 762 775 796 823 827 867 876 881 979 985 997 1037 1039 1047 1074 1099 1112 1189 1231 1338 1342 1361 1371 1390 1407 1411 1421 1431 1438 1452 1456 2908 2914 2992 3002 3019 3044 3051 3055 3117 3127 3147 3155 3396", "structure_Å": "Ti1 0.00 0.00 2.13; C2 0.31 3.11 3.28; H3 0.91 4.04 3.31; H4 0.05 2.84 4.30; H5 -0.60 3.29 2.69; N6 1.10 2.02 2.65; H7 1.52 2.49 1.83; C8 2.29 1.70 3.49; H9 2.92 1.00 2.93; H10 1.96 1.21 4.42; H11 2.85 2.62 3.74; C12 -0.59 -0.39 4.45; H13 0.13 -0.21 5.24; C14 -1.54 0.54 3.95; H15 -1.69 1.56 4.31; C16 -2.28 -0.07 2.92; H17 -3.12 0.37 2.39; C18 -1.78 -1.41 2.76; H19 -2.24 -2.20 2.16; C20 -0.74 -1.59 3.72; H21 -0.17 -2.50 3.85; N22 1.53 -1.03 2.09; H23 2.00 -1.70 2.70; Ti(s) -2.12 1.11 -0.13; Ti(s) 0.85 1.82 -0.15; Ti(s) -1.37 -1.88 -0.11; Ti(s) 1.60 -1.11 0.06; N(s) -0.26 0.00 0.10"}, "run_times": ["a search for a fragment's poses with the learned potential PET-MAD (143 atoms): 898 s on 16 vCPUs (AMD EPYC).", "relaxations with a learned potential, and not DFT (143 atoms): 40 s on one shared H100.", "rev-vdW-DF2 relaxation of a slab, 4 runs (120 to 143 atoms): 53 to 813 s each on 16 vCPUs (AMD EPYC, Intel Xeon).", "rev-vdW-DF2 single point on a slab, with a search for lower electronic states, 3 runs (120 to 143 atoms): 85 to 949 s each on 16 vCPUs (AMD EPYC, Intel Xeon).", "r²SCAN+rVV10 single point on a slab, with a search for lower electronic states, 2 runs (120 to 143 atoms): 169 to 297 s each on 16 vCPUs (AMD EPYC, Intel Xeon).", "optB88-vdW single point on a slab, with a search for lower electronic states, 2 runs (120 to 143 atoms): 63 to 90 s each on 16 vCPUs (AMD EPYC).", "RPBE single point on a slab, with a search for lower electronic states, 2 runs (120 to 143 atoms): 45 s each on 16 vCPUs (AMD EPYC, Intel Xeon).", "rev-vdW-DF2 force constants of an adsorbate by finite differences in the DFT code, 4 runs (143 atoms): 570 to 2,656 s each on 16 vCPUs (AMD EPYC, Intel Xeon)."]}